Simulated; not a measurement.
{"formula": "Sc4Bi3Sb", "space_group": "P2/c", "property": "orbital make-up of the electronic states", "method": {"name": "r²SCAN+rVV10, with Löwdin's projections of the states", "program": "our DFT code", "known_error": "In our tests on 61 crystals, our DFT code and VASP agreed within 0.05 eV on a centre and 1 point on a share nine times in ten, but another choice of orbitals often changes a share by 10 to 60% of itself, and typically moves a centre by 0.1 eV, or by 0.3 for an early metal's d and 0.7 for a metal's p."}, "notes": ["Our DFT code projects the states on free atoms' orbitals, made orthogonal by Löwdin's method, and our own script averages over energy, so counts and shares are approximate.", "A shell's centre is the mean energy of the middle 80% of its filled states, over all its element's atoms, and its marks are the means around their 10% and 90% points. Its count includes its share of the bonds, so a formally empty shell has one too.", "Energies are from the Fermi level, and states are counted down to −17 eV. A shell may have gaps between its marks, so its centre is a mean and needn't be a level. Weight in a distant band can pull a mark far out, and the centre too.", "Densities of states are of both spins, and are converged to about 5%, except beside narrow peaks and in dips. Those at the Fermi level are averaged over about 0.1 eV, so beside a steep edge they take in its tail.", "The rest of the states lies in shells that aren't named, such as most elements' outer s, or in no orbital, as between the atoms. Most metals' empty p shells aren't projected on, so their neighbours' counts and shares take in part of that weight.", "The d shell of Sc is wide enough to take in part of the neighbours' states, so its weight in the filled states and at the Fermi level can be too high.", "These states are calculated without spin–orbit coupling, which would split Bi 6p and Sb 5p."], "values": {"filled_shells": {"Sc 3d": {"electrons_per_atom": 1.8, "centre_eV": -2.15, "lower_mark_eV": null, "upper_mark_eV": -0.9}, "Bi 6s": {"electrons_per_atom": 1.7, "centre_eV": -11.05, "lower_mark_eV": -11.6, "upper_mark_eV": -9.9}, "Bi 6p": {"electrons_per_atom": 4.0, "centre_eV": -2.52, "lower_mark_eV": -4.1, "upper_mark_eV": -1.2}, "Sb 5s": {"electrons_per_atom": 1.6, "centre_eV": -9.54, "lower_mark_eV": -9.8, "upper_mark_eV": -8.3}, "Sb 5p": {"electrons_per_atom": 4.0, "centre_eV": -2.7, "lower_mark_eV": -4.2, "upper_mark_eV": -1.4}}, "states_at_the_fermi_level_per_eV_per_atom": 0.15, "mean_states_per_eV_per_atom_in_ranges_from_the_fermi_level": {"−1.5 to 0 eV": 0.37, "−0.3 to 0 eV": 0.13, "0 to 0.3 eV": 0.18, "0 to 1.5 eV": 0.66}, "shares_at_the_fermi_level_percent": {"Sc 3d": 70, "Bi 6p": 20, "Sb 5p": 6, "the rest": 4}, "states_at_the_fermi_level_per_eV_per_atom_of_its_element": {"Sc 3d": 0.22, "Bi 6s": 0.001, "Bi 6p": 0.083, "Sb 5s": 0.001, "Sb 5p": 0.068}}, "structure": {"cell": {"a": 7.294, "b": 8.41, "c": 7.292, "beta": 109.47}, "sites": [["Sc", "4g", 0.2519, 0.1278, 0.0027], ["Sc", "4g", 0.2549, 0.3777, 0.4996], ["Bi", "2e", 0, 0.1251, 0.25], ["Bi", "2e", 0, 0.6249, 0.25], ["Bi", "2f", 0.5, 0.8749, 0.25], ["Sb", "2f", 0.5, 0.3752, 0.25]], "relaxed_in": "r²SCAN+rVV10", "starting_structure": "a calculated one from the Alexandria database"}, "ground_state": {"method": "r²SCAN+rVV10", "program": "our DFT code", "energy_above_hull_meV_per_atom": 7, "magnetic_order": "none"}, "notes_on_the_results": {"notes": ["Part of Sc 3d lies far down, among the s bands, which pull its lower mark down to −6.3 eV, so that isn't given as a value.", "Within 1.5 eV of the Fermi level the density of states, per eV and atom and averaged over about 0.1 eV, is highest (1.87) at the upper end of that range. Within 1.5 eV of the Fermi level it is lowest (0.13) at −0.20 eV."]}, "run_times": {"this_property": ["Our DFT code, r²SCAN+rVV10 single point with density of states (16 atoms, 5×5×5 k-mesh, 800-point k-mesh for the density of states): 80 s on 16 vCPUs (AMD EPYC)."]}}